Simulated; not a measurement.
{"formula": "AgAs15", "space_group": "P-1", "property": "relaxed structure and formation energy", "method": {"name": "r²SCAN+rVV10", "program": "dft", "known_error": "On layered crystals in our tests, it missed measured formation enthalpies by 0.08 eV per atom and volumes by 1.9% on average. Its competing phases and elements may have used any of our builds. Put on one zero, their energies agreed within 0.13 meV per atom in nine of ten, but about one magnetic run in fifty ended in another state."}, "notes": ["A learned potential took the relaxation's first steps, and DFT finished it. No distortion of lower symmetry was looked for, except any that an order of spins or orbitals brings, so the crystal may be unstable against one.", "The hull is built from a list of measured and predicted phases of these elements, in the same method. Most of those were relaxed by a learned potential and then loosely by DFT, which in a few left the potential's cell as it was.", "In our tests the cohesive energies of 22 transition metals missed by 0.4 eV per atom on average, and a compound carries its elements' errors in proportion.", "A label such as As1 counts that element's sites, in the structure's order.", "The formation energy is relative to fcc Ag and grey As.", "Our list of phases has no other structure of this formula, so none was compared."], "caution": "Some of these results are doubtful; see the notes after them.", "structure": {"cell": {"a": 7.294, "b": 9.621, "c": 11.849, "alpha": 100.77, "beta": 100.16, "gamma": 103.02}, "sites": [["Ag", "2i", 0.1924, 0.2875, 0.0147], ["As", "2i", 0.0286, 0.8417, 0.8521], ["As", "2i", 0.0717, 0.4476, 0.7337], ["As", "2i", 0.1133, 0.6505, 0.1314], ["As", "2i", 0.1239, 0.235, 0.359], ["As", "2i", 0.1713, 0.8244, 0.5684], ["As", "2i", 0.1852, 0.0826, 0.6442], ["As", "2i", 0.1758, 0.5001, 0.4099], ["As", "2i", 0.255, 0.6874, 0.8602], ["As", "2i", 0.2657, 0.0859, 0.8553], ["As", "2i", 0.2637, 0.8866, 0.2731], ["As", "2i", 0.388, 0.5484, 0.1298], ["As", "2i", 0.4248, 0.7699, 0.7145], ["As", "2i", 0.4348, 0.997, 0.1397], ["As", "2i", 0.4741, 0.5656, 0.3386], ["As", "2i", 0.4869, 0.1705, 0.5864]], "relaxed_in": "r²SCAN+rVV10", "before_relaxation": {"source": "a guess, made by putting other elements into another crystal's structure, and relaxing or resizing it with learned potentials", "space_group": "P-1", "cell": {"a": 7.676, "b": 9.867, "c": 12.302, "alpha": 100.89, "beta": 97.45, "gamma": 106.51}, "sites": [["Ag", "2i", 0.1964, 0.2846, 0.0111], ["As", "2i", 0.0303, 0.8405, 0.86], ["As", "2i", 0.0519, 0.4543, 0.7254], ["As", "2i", 0.1131, 0.6496, 0.1359], ["As", "2i", 0.119, 0.2276, 0.3404], ["As", "2i", 0.1602, 0.8361, 0.58], ["As", "2i", 0.1876, 0.0891, 0.6612], ["As", "2i", 0.1899, 0.4904, 0.3956], ["As", "2i", 0.237, 0.6883, 0.8514], ["As", "2i", 0.2615, 0.0857, 0.8628], ["As", "2i", 0.2862, 0.8783, 0.2747], ["As", "2i", 0.3643, 0.5503, 0.1122], ["As", "2i", 0.4004, 0.7822, 0.7107], ["As", "2i", 0.456, 0.9917, 0.144], ["As", "2i", 0.4628, 0.5546, 0.3078], ["As", "2i", 0.4805, 0.1878, 0.6038]]}}, "values": {"formation_energy_eV_per_atom": 0.024, "energy_above_hull_meV_per_atom": 24, "cohesive_energy_eV_per_atom": 3.04, "band_gap_eV": 0.66, "gap_is_direct": false, "least_direct_gap_eV": 1.02, "density_g_per_cm3": 5.28, "volume_Å3_per_atom": 24.21, "magnetic_order": "none", "dimensions_of_bonding": 2, "is_polar": false, "nearest_neighbours_Å": {"As–As": 2.41, "Ag–As": 2.57}, "neighbours": {"Ag": "4 As at 2.57 to 2.82 Å [AgAs₄, with angles of 96 to 133°]", "As1 and As9": "3 As at 2.45 to 2.57 Å and 1 Ag at 2.66 to 2.71 Å", "As2, As4, As6, As7, As8, As10, As12, As13, As14 and As15": "3 As at 2.41 to 2.52 Å", "As3": "3 As (1 at 2.42 and 2 at 2.45 Å) and 1 Ag at 2.82 Å", "As5": "3 As (2 at 2.45 and 1 at 2.52 Å)", "As11": "2 As at 2.41 and 2.42 Å and 1 Ag at 2.57 Å"}, "lowest_mixture_of_other_formulas": [{"formula": "As", "share_of_atoms": 0.938}, {"formula": "Ag", "share_of_atoms": 0.062}], "energy_above_that_mixture_meV_per_atom": 24}, "notes_on_the_results": {"notes": ["With a gap as narrow as this crystal's, r²SCAN+rVV10 can put the wrong valley lowest, as it does in Ge.", "The strongest bonds, judged by their lengths, form layers, and the shortest contact between those is As–As at 3.34 Å.", "The relaxed crystal is itself among the listed phases, one built by analogy with a form of AgP₁₅.", "No moments survive from a start with parallel spins.", "The band gap is indirect, from Γ to the zone-boundary point k = (0.5, −0.5, 0). The least direct gap lies at Γ. Here k is in the reciprocal axes of the conventional cell.", "At its size, the gap in r²SCAN+rVV10 is typically 20 to 40% too narrow, by our tests, and can be under half the real one."]}, "run_times": {"relaxation_and_ground_state": ["The learned potential PET-MAD, first guess at the structure, which DFT may not use (32 atoms): 12 s on 4 vCPUs (Intel Xeon).", "r²SCAN+rVV10 single point, 2 runs (32 atoms): 25 s (18 k-points, spin-polarised) and 59 s (96 k-points) on 16 vCPUs (AMD EPYC).", "r²SCAN+rVV10 relaxation, 3 runs (32 atoms): from 33 s (60 k-points, 2 steps) to 67 s (30 k-points, 7 steps) on 16 vCPUs (AMD EPYC), summing to 2.7 min.", "r²SCAN+rVV10 single point with band energies, 2 runs (32 atoms, 40 k-points): 24 s (bands at 30 k-points) and 57 s (bands at 113 k-points) on 16 vCPUs (AMD EPYC).", "Together these used 88 vCPU-minutes."]}}